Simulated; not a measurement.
{"formula": "FeMoO4F", "space_group": "P4/nmm", "property": "effective masses", "method": {"name": "r²SCAN+U without spin–orbit coupling or phonons, as the bare bands' conductivity masses, averaged over each edge's carriers at 300 K", "program": "The DFT code and BoltzTraP2 26.3.1"}, "notes": ["A carrier's mass is the harmonic mean over directions.", "The distance to the next band is the least at one k-point, among the states within 0.1 eV of the edge.", "The masses are averaged over magnetic domains.", "The moments are held in their order, which a real crystal may have lost at 300 K. Another order, even of nearly the same energy, can halve or double a heavy mass.", "Values are capped at 50 mₑ. A heavier mass is only rough, and the interpolation's noise can make it far too light.", "These masses can depend strongly on the U, and with the same U two codes differed by a quarter in one of our tests. Real carriers in such a crystal may hop as small polarons, which are left out.", "The remaining notes are on the crystal's structure and ground state.", "In our tests on oxides, the gap in r²SCAN with a U missed measured ones by 0.5 eV on average, and was about as often too wide as too narrow.", "r²SCAN+U can choose the wrong magnetic order, or give one to a crystal that really has none."], "caution": "Some of these results are doubtful; see the notes after them.", "values": {"electron_mass_mₑ": 3.8, "electron_masses_by_direction_mₑ": {"in the ab plane": 2.5, "along c": "over 50"}, "electron_density_of_states_mass_mₑ": 11, "effective_density_of_conduction_states_at_300_K_per_cm3": 8.9e+20, "distance_to_the_next_conduction_band_of_its_spin_eV": 0.13, "hole_mass_mₑ": 2.0, "hole_masses_by_direction_mₑ": {"in the ab plane": 1.8, "along c": 2.7}, "hole_density_of_states_mass_mₑ": 2.0, "effective_density_of_valence_states_at_300_K_per_cm3": 7.2e+19, "distance_to_the_next_valence_band_of_its_spin_eV": 0.17}, "structure": {"origin_choice": 2, "cell": {"a": 6.872, "c": 4.021}, "sites": [["Fe", "2c", 0.25, 0.25, 0.26], ["Mo", "2a", 0.75, 0.25, 0], ["O", "8i", 0.25, 0.5373, 0.2455], ["F", "2c", 0.25, 0.25, 0.7497]], "relaxed_in": "r²SCAN+U (U = 2.5 eV on Fe and 2.7 eV on Mo)", "starting_structure": "a calculated one from the Open Quantum Materials Database"}, "ground_state": {"method": "r²SCAN+U", "program": "dft", "energy_above_hull_meV_per_atom": 10, "magnetic_order": "antiferromagnetic"}, "notes_on_the_results": {"notes": ["Electrons: 2.51 mₑ in the ab plane and 550 along c, with a harmonic mean of 3.76. Their density-of-states mass, with all bands and valleys, is 10.8 mₑ. At the edge's own wavevector, the next band of its spin lies 0.30 eV higher. Among the states within 0.1 eV of the edge, that vertical distance falls to about 0.13 eV.", "The magnetic cell is twice as large as the crystal's primitive cell. That folds the bands, so the next band can be the same one, brought from another wavevector."], "on_the_method": {"known_error": "We have no test on magnets or on bands as narrow as its electrons', whose masses depend strongly on the functional and the U, and whose real carriers often hop as small polarons."}}, "run_times": {"this_property": ["r²SCAN+U single point with band energies, 6 runs (28 atoms, 96 k-points, spin-polarised): from 15 s (bands at 1 k-point) to 2.2 min (bands at 249 k-points) on 16 vCPUs (AMD EPYC), summing to 7.2 min.", "BoltzTraP2, band interpolation and Boltzmann transport (28 atoms, 18 bands, 437 irreducible k-points): 9 s on 4 vCPUs (AMD EPYC).", "Together these used 1.9 vCPU-hours."]}}